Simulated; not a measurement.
{"defect": "a dangling bond on Ga, backed by three N", "passivant": "F", "place": "0.7 Å into the GaN from interface 2, GaN(1-100) under SiO₂", "stack": "SiO₂ on GaN(1-100)", "series": ["one dangling bond's passivants (at H163, a dangling bond on Ga, backed by three N) in a stack of SiO₂ on GaN(1-100), by the passivant", "F on the dangling bonds in a stack of SiO₂ on GaN(1-100)"], "model": "The clean cell has 269 atoms and is 12.7 × 10.4 Å in the plane. It repeats 13 Å of GaN and 12 Å of amorphous SiO₂, with no vacuum. In the plane the GaN has r²SCAN's lattice constant (a = 3.184 Å). The film is one small, fully bonded network of about 2.2 g/cm³, which stands in for the glass. Each face has seven Ga–O and seven N–Si bonds to the film. The cell is one of 48 networks that were annealed by switching bonds under a model of springs, with four H atoms on chosen sorts of site. The learned potential PET-MAD relaxed the lowest, and r²SCAN chose among eight for a low energy, a clean gap, a small field in the channel and a usual density. The cell was aged until 47 anneals and pushes with PET-MAD proposed nothing that r²SCAN put 0.01 eV lower. r²SCAN then relaxed its atoms and its period. A real interface has many local structures, and this is only one.", "method": "Plane-wave PAW DFT in our DFT code, with waves that fade out about a cutoff of 510 eV and end at 561, the one k-point (¼, ¼, ¼) and 0.01 eV of Gaussian smearing. The meta-GGA r²SCAN and the screened hybrid HSE06 each relaxed all the atoms, at a fixed lattice. The learned potential PET-MAD, which knows no charge, relaxed 12 starts of the bare defect and 40 with the passivant, and proposed their forms. Rough neutral single points, and then the relaxed states' orbitals, suggested which charges could be stable with the Fermi level between about -1.3 and 4.8 eV on HSE06's scale below. No charge past ±4 was tried, nor past ±2 in a cell that differs from the clean one only by an O atom or an added H. r²SCAN relaxed the likeliest forms, and any that were built by rule, with the charge +1, 0 or −1 when bare and +2, +1 or 0 with the passivant. In each charge that the passivated one held, it also relaxed any new form among the lowest two that another learned potential found from those forms and 32 or more distortions. For the passivated defect that search had two rounds, whose starts and forms are counted together, repeats included. The second had more and other distortions, and handed up to twice as many forms to r²SCAN. HSE06 relaxed the lowest of them, and further starts. Each charge's lowest state was then solved again with a free spin and a search for lower electronic states. A charge counts only if it stays at the defect, and its periodic images are removed by this study's own solution of Komsa and Pasquarello's model for layered dielectrics. The single points are only of the charges that HSE06 holds. So small a cell can't show a shallow level. A layer's band edges are calculated apart, in the same functional on a k-mesh, and lined up by the potential at its inner atoms. They are the bulk material's, and lack a thin layer's confinement, though a monolayer's are those of the lone sheet. A crystal's have r²SCAN's shift from spin–orbit coupling, which nothing else has, and a glass's lie in the tails of its bands. No energy has vibrations or temperature.", "known_errors": "Against 10 measured activation energies of H₂'s reaction with dangling bonds and of the H's loss, with zero-point terms, HSE06 was 0.35 eV off on average (16% of their size). That missed our marks, but beat predicting no change between like cases. The others' mean misses were: HISS 0.36 eV (17%), r²SCAN 0.39 eV (18%). At the Si and Ge of a channel, its barriers counted from H₂ in the gas were on average 0.33 eV too low (21%), and its energies to free an H atom 0.48 eV too high (18%). Some of the measured barriers count from H₂ dissolved in the oxide, which could move that first error by 0.1 eV (6%) either way. Those are all in Si, SiGe, SiC or SiO₂, and no other material's, passivant's or step's energy was checked. r²SCAN's anharmonic X–H stretches were on average 2.6% from 12 measured ones, some of them on free surfaces. That failed our check, as it did no better between like cases than predicting no change. Against 10 measured levels of dangling bonds at Si and SiC under SiO₂, HSE06 was 0.58 eV off on average (28% of the gap). That failed our check, as it did no better between like cases than predicting no change. On Si its +1/0 levels were on average 0.31 eV too low (28%), and its 0/−1 levels 0.13 eV too high (12%). On SiC those of a C adatom over a second-layer C, which may not be the measured centre, were 2.01 eV too high (62%). On the hollow site, which was tried afterwards, its +1/0 level was 0.43 eV too low (13%), and its 0/−1 level 0.92 eV too high (28%). Against 46 measured levels of main-group defects in bulk crystals, placed in the middle of such stacks' channels, HSE06 gave a value for 43, and was 0.13 eV off on average (7% of the gap). That missed our marks, but beat predicting no change between like cases. Against 24 measured levels of transition metals placed likewise, HSE06 was 0.18 eV off on average (13% of the gap). That passed our check. Against 9 measured levels in insulators, which are less surely assigned, HSE06 gave a value for 7, and was 0.54 eV off on average (8% of the insulator's calculated gap), mostly too low. That missed our marks, but beat predicting no change between like cases. Against 36 measured valence offsets at insulators, HSE06 was 0.73 eV off on average (36% of their size), mostly too low. That missed our marks, but beat predicting no change between like cases. HSE06's isotropic hyperfine couplings were a median of 22% from 9 measured ones. That missed our marks, but beat predicting no change between like cases. A 4×4 k-mesh moved r²SCAN's formation energies of seven defects by up to 0.03 eV (about 1%) in a stack on Si that is 12 Å wide, and a Si vacancy's by 0.18 eV (about 5%) in one of 11 Å. The search for forms had one round unless the method says two, and it can miss a lower one, above all in a glass. After one round, a harder search put some charge over 0.1 eV lower in r²SCAN in 18 of 70 random defects, by 0.55 eV on average (19% of those formation energies) and up to 1.3. After two, a third round did so in 8 of 50 others, by 0.47 eV on average (23% of those formation energies) and up to 1.0. A state with fewer than two unpaired electrons had our DFT code's light search for lower electronic states, and its standard one lowered none of 180 such states. In 139 defects, VASP's r²SCAN levels on the same structures differed by 0.02 eV on average (0.8% of the first layer's HSE06 gap). In 73 cases drawn at random, a wider search from another seed found a passivated form over 0.1 eV lower in r²SCAN for 21, by up to 3.44 eV (74% of its binding energy). In 69 cases, VASP's r²SCAN binding energy on the same structures differed by 0.03 eV on average (0.5%).", "notes": ["The stack was built round an H atom at this site, so a larger passivant may have less room than one that was there as the insulator grew.", "In each charge the search preferred forms in which the passivant stays as a cap on that atom. One with other bonds can be lower.", "The lone interstitial: In HSE06's charge −1 it brings the new bonds Ga85–F270, Ga86–F270 and Ga117–F270. Charge +3 and +2 is lower in part of the gap, with holes in a new bond between two of the stack's anions beside the F.", "Bare: At a level outside the gap of GaN, one of the two charges would in time give its carrier to those bands. It stays at the defect here, since this thin cell's gap is wider or its own atoms hold it.", "With the passivant: Other charges were tried only in r²SCAN, which gave none that HSE06 took up. This cell can't show a shallow level.", "With the passivant: The defect may have further levels in its own layer's wider gap, since a charge whose orbital lies in the bands of GaN can't be kept on it here."], "conventions": "Edges, levels and orbitals count from each functional's own valence edge of GaN, where that layer comes nearest to the bare defect, though a lone interstitial inside that layer counts from the edge at its own place. A built-in field makes that edge vary with depth, which moves any energy that changes the charge. A binding energy is what it takes to remove the passivant, and a reaction energy is negative where passivation gives energy off. An energy at an edge or at mid-gap has the Fermi level there in GaN, and each defect in its lowest held charge. Atoms keep their numbers in the clean stack, added ones follow those, and z runs across the layers. Each near atom is at its periodic image nearest the defect, so a bond may cross the cell's edge. An IAO charge is an atom's charge in our DFT code's intrinsic atomic orbitals.", "band_edges_eV": {"HSE06": {"GaN": {"valence": 0.0, "conduction": 3.21}, "amorphous SiO₂": {"valence": -1.27, "conduction": 6.2}}, "HISS": {"GaN": {"valence": 0.0, "conduction": 4.06}, "amorphous SiO₂": {"valence": -1.5, "conduction": 7.05}}, "TASK": {"GaN": {"valence": 0.0, "conduction": 3.11}, "amorphous SiO₂": {"valence": -1.08, "conduction": 7.42}}, "r²SCAN": {"GaN": {"valence": 0.0, "conduction": 2.36}, "amorphous SiO₂": {"valence": -0.99, "conduction": 5.38}}, "G₀W₀ from HSE06, in the bulk crystal, on HSE06's scale, with no like correction to the defect's levels": {"known_error": "G₀W₀'s edges aren't shown to be better than the hybrids'. It has no vertex terms or vibrations, its gap of Si is 1.41 eV, or 26% over the 1.12 measured at room temperature, and a start from r²SCAN made seven crystals' gaps 6 to 15% narrower.", "GaN": {"valence": -0.8, "conduction": 3.11}}}, "binding_energy_eV": {"against a free F atom": {"with both in charge 0": {"HSE06": 5.12, "HISS": 5.32, "r²SCAN": 5.32}, "at the valence edge": {"HSE06": 2.21, "HISS": 1.98, "r²SCAN": 3.08}, "at mid-gap": {"HSE06": 3.82, "HISS": 4.01, "r²SCAN": 4.26}, "at the conduction edge": {"HSE06": 5.12, "HISS": 5.32, "r²SCAN": 5.32}}, "against interstitial F, as found at one place 5.2 Å into the GaN": {"at the valence edge, with that as the fluoride ion": {"HSE06": 3.36, "r²SCAN": 3.28}, "at mid-gap, with that as the fluoride ion": {"HSE06": 3.36, "r²SCAN": 3.28}, "at the conduction edge, with that as the fluoride ion": {"HSE06": 3.06, "r²SCAN": 3.16}, "at the valence edge, with that in its lowest charge, which in HSE06 is +3": {"HSE06": 0.04, "r²SCAN": 2.08}}}, "reaction_energy_at_mid-gap_eV": {"exchanging atoms with F₂ molecules": {"HSE06": -3.04, "HISS": -3.36, "r²SCAN": -3.41}, "from HF, giving off 1/2 H₂": {"HSE06": -0.14, "HISS": -0.32, "r²SCAN": -0.59}}, "effect on the gap of GaN": {"bare, it has a deep level in the gap; with the passivant, it is neutral across the gap": ["HSE06", "HISS", "r²SCAN"]}, "lowest_held_charges_as_the_Fermi_level_rises_through_that_gap": {"bare": {"HSE06": ["+1", "0"], "HISS": ["+1", "0"], "TASK": ["+1", "0"], "r²SCAN": ["+1", "0"]}, "passivated": {"HSE06": ["0"], "HISS": ["0"], "r²SCAN": ["0"]}}, "charge_transition_levels_eV": {"bare": {"+1/0": {"HSE06": 2.91, "HISS": 3.33, "TASK": 2.43, "r²SCAN": 2.24}, "0/−1": {"HSE06": 3.79, "HISS": 4.35, "TASK": 3.62, "r²SCAN": 3.16}}, "passivated": "No deep level was found."}, "agreement_of_the_functionals": {"spread_of_the_binding_energy_at_mid-gap": "0.44 eV, or 12% of HSE06's binding energy", "all_give_the_reaction_with_the_elements_one_sign": true, "all_give_one_effect_on_the_gap": true}, "bare_at_mid-gap_in_HSE06": [{"charge": "+1", "net_spin_moment_mu_B": 0, "atoms": [{"atom": "Ga10", "bonds_angstrom": {"N28": 1.868, "N32": 1.876, "N12": 1.886}, "bond_angles_degrees": [113.2, 116.8, 118.7], "iao_charge": 0.97, "iao_charge_in_the_clean_stack": 0.64}], "largest_move_of_a_host_atom_angstrom": {"within 5 Å": 0.35, "beyond": 0.13}, "localised_orbitals": [{"eV": 3.98, "spin": "both", "filling": 0.0, "share_on_the_near_atoms": 0.42, "largest_shares": {"Ga10": 0.22, "N32": 0.04, "N28": 0.03, "N12": 0.03}}], "included_correction_for_periodic_images_eV": 0.13}], "passivated_in_HSE06": [{"charge": "0", "net_spin_moment_mu_B": 0, "atoms": [{"atom": "F270", "bonds_angstrom": {"Ga10": 1.763}, "iao_charge": -0.53}, {"atom": "Ga10", "bonds_angstrom": {"F270": 1.763, "N28": 1.932, "N12": 1.941, "N32": 1.942}, "bond_angles_degrees": [94.4, 108.9, 111.3, 111.6, 112.3, 117.1], "iao_charge": 0.99, "iao_charge_in_the_clean_stack": 0.64}], "new_bonds_angstrom": {"Ga10–F270": 1.76}, "largest_move_of_a_host_atom_angstrom": {"within 5 Å": 0.13, "beyond": 0.06}, "included_correction_for_periodic_images_eV": 0.0, "near_atoms_angstrom": {"Ga10": [-0.03, 0.03, 0.88], "F270": [0.03, -0.03, -0.88], "N12": [-0.06, 1.97, 0.95], "N32": [1.58, -0.71, 1.68], "N28": [-1.62, -0.65, 1.74], "Si197": [-0.16, 2.6, -0.71], "O202": [-1.4, -2.13, -1.06], "O256": [1.21, 2.23, -1.44], "O204": [1.26, -2.35, -1.26], "O268": [-1.61, 2.17, -1.36], "Si199": [-0.12, -3.08, -0.97], "Ga15": [3.17, -0.07, 0.69], "Ga9": [-3.22, 0.05, 0.85], "Ga31": [1.58, -2.66, 1.6], "Ga26": [-1.6, -2.6, 1.71], "Ga29": [1.59, 2.58, 1.77], "Ga22": [-1.62, 2.63, 1.88], "Ga46": [1.6, -0.04, 3.53], "Ga45": [-1.61, -0.02, 3.59]}}], "charges_tried_and_not_held_with_the_passivant": {"r²SCAN": {"+2": "a hole lay in the stack's own filled states, wholly or in part", "+1": "an electron lay in the stack's own empty states, wholly or in part"}}, "run_times": ["r²SCAN relaxation in our DFT code, 47 runs (268 to 270 atoms): 61 to 1,325 s each on 16 vCPUs (AMD EPYC, Intel Xeon, Intel Xeon 6975P-C).", "search of the defect's forms with the learned potential PET-MAD, 5 runs (268 to 270 atoms): 141 to 493 s each on 16 vCPUs (AMD EPYC, Intel Xeon).", "r²SCAN single point with a search for lower states in our DFT code, 12 runs (268 to 270 atoms): 144 to 771 s each on 16 vCPUs (AMD EPYC, Intel Xeon, Intel Xeon 6975P-C).", "r²SCAN rough single points on the proposed forms in our DFT code, 8 runs (268 to 270 atoms): 127 to 286 s each on 16 vCPUs (AMD EPYC, AMD EPYC 9755, Intel Xeon, Intel Xeon 6975P-C).", "HSE06 relaxation in our DFT code, 2 runs (269 atoms): 394 to 459 s each on 16 vCPUs (AMD EPYC).", "HSE06 single point with a search for lower states in our DFT code, 4 runs (268 to 269 atoms): 40 to 45 s each on one H200.", "HSE06 relaxation in our DFT code, 3 runs (268 atoms): 16 to 25 s each on one H200.", "HISS single point with a search for lower states in our DFT code, 2 runs (268 to 269 atoms): 1,120 to 1,919 s each on 32 vCPUs (AMD EPYC, Intel Xeon).", "HISS single point with a search for lower states in our DFT code, 3 runs (268 to 269 atoms): 54 to 66 s each on one H200.", "TASK single point with a search for lower states in our DFT code, 4 runs (268 to 269 atoms): 142 to 738 s each on 16 vCPUs (AMD EPYC, Intel Xeon).", "relaxations with a learned potential, and not DFT, 9 runs (269 to 270 atoms): 6 to 15 s each on one shared H100.", "HSE06 single point with a search for lower states in our DFT code, 6 runs (269 to 270 atoms): 783 to 2,366 s each on 32 vCPUs (AMD EPYC, Intel Xeon).", "a search with a learned potential, with no result: 0 s on 4 vCPUs.", "relaxations with the learned potential PET-MAD, and not DFT (270 atoms): 467 s on 16 vCPUs (AMD EPYC).", "HSE06 relaxation in our DFT code, 7 runs (270 atoms): 16 to 29 s each on one H100.", "HSE06 relaxation in our DFT code (270 atoms): 1,992 s on 32 vCPUs (AMD EPYC).", "r²SCAN relaxation in our DFT code (269 atoms): 14 s on one H100."]}